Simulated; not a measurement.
{"formula": "TiVWMo", "space_group": "F-43m", "property": "optical response and colour of a metal", "method": {"name": "r²SCAN", "program": "dft", "known_error": "In our tests on 21 metals, its reflectance near 633 nm missed the measured one by 4 percentage points in the median, but by 19 to 28 in copper, TiN and AuAl₂, and in an earlier test by 38 in VN."}, "notes": ["The spectrum is that of independent particles, without local fields or spin–orbit coupling. The free electrons' damping isn't calculated, but taken as 0.1 eV. The transitions between bands are smeared by 0.1 eV, and their lifetimes, which would smooth peaks and dips, are left out.", "A reflectance is a flat surface's at normal incidence, and the colour is that of its mirror reflection in daylight. They and ε are means over polarisations. The film is free-standing and has that mean ε, and the sunlight is AM1.5G. The sphere is far smaller than the wavelength, and a value for a range is a mean over photon energy. The dip is the lowest clear local minimum from 390 to 750 nm, and its place is only rough.", "These are the figures of the magnetic order that is given, and can change much with that order. The plasma energy and colour can be far off if the moments are false. Its magnetic order, with its orbitals, has less symmetry than the structure, and so adds to any difference between polarisations. Domains, or warmth, would average that part out.", "The lowest plasmon is taken as the first energy at which ε₁ rises through zero with an ε₂ under 2, or under 5 if that zero is sharp. The strongest peak of energy loss can lie far higher. Over 8 eV ε₁ often grazes zero, so the plasmon can be many eV wide, and another zero could have counted. Its energy hasn't been tested against measurement.", "The remaining notes are on the crystal's structure and ground state.", "r²SCAN can give a metal moments that are too large, or that the real one lacks, and can choose the wrong order."], "caution": "The crystal's structure or ground state is in some doubt; see the notes after the results.", "structure": {"cell": {"a": 6.267}, "sites": [["Ti", "4a", 0, 0, 0], ["V", "4c", 0.25, 0.25, 0.25], ["W", "4b", 0.5, 0.5, 0.5], ["Mo", "4d", 0.75, 0.75, 0.75]], "relaxed_in": "r²SCAN", "starting_structure": "a calculated one from the Alexandria database"}, "values": {"unscreened_plasma_energy_of_free_electrons_eV": 4.59, "lowest_plasmon_eV": 10.57, "interband_onset_eV": null, "reflectance_percent": {"450 nm": 53, "550 nm": 54, "633 nm": 54, "650 nm": 54}, "permittivity_at_633_nm": {"ε1": 3.6, "ε2": 23}, "dip_in_reflectance": {"wavelength_nm": 410, "reflectance_percent": 52}, "interband_ε2": {"0.5 eV": 111, "0.75 eV": 82, "1 eV": 47, "1.25 eV": 26, "1.5 eV": 21, "2 eV": 23, "3 eV": 21, "5 eV": 17}, "colour_CIELAB": {"L*": 78, "a*": -1, "b*": 1, "C*": 1}, "sunlight_absorbed_by_an_opaque_piece_percent": 38, "daylight_through_a_10_nm_film_percent": 19, "width_of_hyperbolic_range_eV": null, "absorption_of_a_small_sphere_in_water_um2_per_um3": {"400 to 700 nm": 11, "700 to 1350 nm": 5.0}, "mean_interband_ε2_from_800_to_2500_nm": 53}, "ground_state": {"method": "r²SCAN", "program": "dft", "energy_above_hull_meV_per_atom": 30, "magnetic_order": "antiferromagnetic"}, "notes_on_the_results": {"notes": ["The free electrons' plasma energy is 4.59 eV (4.8 at 55° from c, 4.5 at 42° from a and 4.5 at 36° from b). The mean ε₁ first rises through zero at 1.67 eV, but with an ε₂ of 21 that is too damped to count as a plasmon. The lowest zero that is sharp, or has little loss, is the plasmon at 10.57 eV.", "The mean ε₂ of the transitions between bands is already over 1 at 0.3 eV, the lowest energy that is looked at, so no onset is given. A clear window, in which it stays under 1 just above the plasmon, is looked for only where the plasmon lies under 5 eV.", "The absorption of a small sphere of it in water has no strong, clear peak between 0.5 and 5 eV, but rises to 27 μm² per μm³ by 5 eV. The sphere's plasmon needs ε₁ near −3.5 and a small ε₂.", "From 1.65 eV to 1.70 eV, ε₁ is negative for one polarisation and positive for another. But to count as hyperbolic it has to be larger in size than ε₂ in both, and no such range is 0.05 eV wide. Within that stretch it comes nearest at 1.68 eV, where ε is −0.73 + 20i at 55° from b and 0.68 + 22i at 35° from a.", "The order of its spins splits polarisations that the structure makes alike, so its contrast between polarisations and any hyperbolic range may owe something to that order, and aren't given as values.", "The remaining notes are on the crystal's structure and ground state.", "In its magnetic order, a distortion strains the crystal by up to 0.4%, which is averaged out in the structure that is given."]}, "run_times": {"this_property": ["r²SCAN single point with independent-particle optics (8 atoms, 1,728 k-points, 133 bands, k·p interpolation between the k-points, spin-polarised): 92 s on 16 vCPUs (AMD EPYC)."]}}